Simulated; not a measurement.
{"series": "Core levels after adsorption of fluorinating gases on hydroxylated monoclinic HfO₂(001), with 7.6 bridging OH per nm²", "what_changes": "the gas", "about": "These values are gathered from the members' own records, and the series may have further members that aren't given here. A pair of members is compared in the methods that have both. The methods disagree on it if two put it in opposite orders, each by more than any stated margin, and it's otherwise too close to tell if one is within that margin. Signs are counted likewise. A percentage is null where the mean size is within the margin. Agreement between methods doesn't show that they're right.", "quantities": [{"quantity": "F 1s binding energy from the clean face's vacuum level, in eV", "methods_and_checks": ["Plane-wave PAW DFT in VASP 6.6.1, as the difference of total energies with and without a core hole, corrected on a surface for the hole's periodic images. Each functional takes the same structure, which r²SCAN+rVV10 in our DFT code relaxed, mostly from a learned potential's proposal. Each element's binding energies are tied to one measured line, so the functionals' agreement on their size shows little, and it's their changes between members that test them. The runs have a frozen core, and on our test molecules r²SCAN's 2p shifts of Al, Si, P and S were on average 6 to 7% larger than all-electron PySCF's, by up to 0.6 eV, and some metals' were off by as large a share or more. A small shift whose initial- and final-state parts nearly cancel can be off by a larger one. A member with unlike atoms of an element gives the sort that its note names. Unless the quantity names an element, that atom can be of another element from one member to the next, as the one that binds comes first. Outside metals each face has its own zero, its vacuum level, so a change of binding energy between faces includes that of their potentials, and spectra wouldn't show it as it stands. Members can differ in their site and coverage, and their own records have the known errors."], "members": [{"member": "HF", "note": "1s of F in HF, bonded to H, and to Hf of the surface; its sort is unchecked against measurements", "r²SCAN": 691.32, "HSE06": 691.29, "PBEsol": 691.19}, {"member": "NF3", "note": "1s of F in NF3, bonded to N; its own record has a doubt; its sort is unchecked against measurements. Its energy was slow to settle, probably as electrons drifted into a level that the hole pulls down, so every functional's value may include some or all of that transfer.", "HSE06": 693.82, "PBEsol": 693.51}, {"member": "XeF2", "note": "1s of F in XeF2, bonded to Xe, and to Hf of the surface; its own record has a doubt; its sort is unchecked against measurements. Its energy was slow to settle, probably as electrons drifted into a level that the hole pulls down, so every functional's value may include some or all of that transfer. Its values, but for PBEsol's, are from a second start, which stops sooner, with less transfer of electrons, and where a transfer is real the first may be the better.", "HSE06": 690.63, "PBEsol": 690.58}]}, {"quantity": "shift of the named atom's line from the free molecule's, in eV", "methods_and_checks": ["Plane-wave PAW DFT in VASP 6.6.1, as the difference of total energies with and without a core hole, corrected on a surface for the hole's periodic images. Each functional takes the same structure, which r²SCAN+rVV10 in our DFT code relaxed, mostly from a learned potential's proposal. Each element's binding energies are tied to one measured line, so the functionals' agreement on their size shows little, and it's their changes between members that test them. The runs have a frozen core, and on our test molecules r²SCAN's 2p shifts of Al, Si, P and S were on average 6 to 7% larger than all-electron PySCF's, by up to 0.6 eV, and some metals' were off by as large a share or more. A small shift whose initial- and final-state parts nearly cancel can be off by a larger one. A member with unlike atoms of an element gives the sort that its note names. Unless the quantity names an element, that atom can be of another element from one member to the next, as the one that binds comes first. Outside metals each face has its own zero, its vacuum level, so a change of binding energy between faces includes that of their potentials, and spectra wouldn't show it as it stands. Members can differ in their site and coverage, and their own records have the known errors."], "members": [{"member": "HF", "note": "1s of F in HF, bonded to H, and to Hf of the surface; counted from free HF's F bonded to H; its sort is unchecked against measurements", "r²SCAN": -2.99, "HSE06": -3.02, "PBEsol": -3.12}, {"member": "XeF2", "note": "1s of F in XeF2, bonded to Xe, and to Hf of the surface; counted from free XeF2's F bonded to Xe; its own record has a doubt; its sort is unchecked against measurements. Its energy was slow to settle, probably as electrons drifted into a level that the hole pulls down, so every functional's value may include some or all of that transfer. Its values, but for PBEsol's, are from a second start, which stops sooner, with less transfer of electrons, and where a transfer is real the first may be the better.", "HSE06": -0.59, "PBEsol": -0.88}]}, {"quantity": "shift from the substrate's own line, of a surface atom that the species has changed, in eV", "methods_and_checks": ["Plane-wave PAW DFT in VASP 6.6.1, as the difference of total energies with and without a core hole, corrected on a surface for the hole's periodic images. Each functional takes the same structure, which r²SCAN+rVV10 in our DFT code relaxed, mostly from a learned potential's proposal. Each element's binding energies are tied to one measured line, so the functionals' agreement on their size shows little, and it's their changes between members that test them. The runs have a frozen core, and on our test molecules r²SCAN's 2p shifts of Al, Si, P and S were on average 6 to 7% larger than all-electron PySCF's, by up to 0.6 eV, and some metals' were off by as large a share or more. A small shift whose initial- and final-state parts nearly cancel can be off by a larger one. A member with unlike atoms of an element gives the sort that its note names. Unless the quantity names an element, that atom can be of another element from one member to the next, as the one that binds comes first. Outside metals each face has its own zero, its vacuum level, so a change of binding energy between faces includes that of their potentials, and spectra wouldn't show it as it stands. Members can differ in their site and coverage, and their own records have the known errors."], "members": [{"member": "HF", "note": "4f7/2 of surface Hf bonded to 6 O, and to F of the species; its sort is unchecked against measurements", "r²SCAN": 0.22, "HSE06": 0.24, "PBEsol": 0.22}, {"member": "NF3", "note": "4f7/2 of surface Hf bonded to 6 O, and to N of the species; its sort is unchecked against measurements", "r²SCAN": 0.02, "HSE06": 0.04, "PBEsol": 0.04}, {"member": "XeF2", "note": "4f7/2 of surface Hf bonded to 6 O, and to F of the species; its sort is unchecked against measurements", "r²SCAN": 0.05, "HSE06": 0.05, "PBEsol": 0.05}], "agreement": {"margin": 0.1, "all methods": {"on_each_member's_sign": {"agree": 1, "disagree": 0, "too_close_to_tell": 2}, "on_each_pair's_order": {"agree": 2, "disagree": 0, "too_close_to_tell": 1}}, "HSE06 against r²SCAN": {"on_each_member's_sign": {"agree": 1, "disagree": 0, "too_close_to_tell": 2}, "on_each_pair's_order": {"agree": 2, "disagree": 0, "too_close_to_tell": 1}, "mean_difference": 0.0133, "mean_absolute_difference_as_percent_of_the_mean_size": null, "mean_absolute_difference_in_changes_between_members_as_percent_of_their_mean_size": 10.0}, "PBEsol against r²SCAN": {"on_each_member's_sign": {"agree": 1, "disagree": 0, "too_close_to_tell": 2}, "on_each_pair's_order": {"agree": 2, "disagree": 0, "too_close_to_tell": 1}, "mean_difference": 0.00667, "mean_absolute_difference_as_percent_of_the_mean_size": null, "mean_absolute_difference_in_changes_between_members_as_percent_of_their_mean_size": 10.0}}}]}